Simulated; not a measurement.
{"formula": "ScPSe4", "space_group": "P-1", "property": "band gap under pressure", "method": {"name": "r²SCAN+rVV10, from cells of slightly less and more volume with the shape and atoms relaxed, at 0 K", "program": "dft", "known_error": "In our tests of r²SCAN on nine mostly stiff crystals without moments, the gap's dE/d ln V was on average 1.0 eV from the measured one and its dE/dP 7 meV per GPa, though a soft crystal's error per GPa can be many times that."}, "notes": ["Its molecules, chains or layers are only weakly bound to one another, so the modulus, and any slope per GPa, is rough.", "The remaining notes are on the crystal's structure and ground state.", "The gap in r²SCAN+rVV10 is typically 20 to 30% too narrow, by our tests."], "values": {"gap_slope_with_pressure_meV_per_GPa": -111, "gap_slope_with_log_volume_eV": 2.21, "least_direct_gap_slope_with_log_volume_eV": 2.22, "hydrostatic_bulk_modulus_GPa": 19.9}, "structure": {"cell": {"a": 6.527, "b": 6.796, "c": 6.942, "alpha": 84.5, "beta": 88.75, "gamma": 80.76}, "sites": [["Sc", "2i", 0.2047, 0.1929, 0.0652], ["P", "2i", 0.3113, 0.7704, 0.8079], ["Se", "2i", 0.0732, 0.0416, 0.7411], ["Se", "2i", 0.1122, 0.54, 0.7774], ["Se", "2i", 0.4127, 0.2597, 0.3739], ["Se", "2i", 0.4082, 0.7809, 0.1107]], "relaxed_in": "r²SCAN+rVV10", "starting_structure": "a calculated one from the Alexandria database"}, "ground_state": {"method": "r²SCAN+rVV10", "program": "dft", "energy_above_hull_meV_per_atom": 0, "band_gap_eV": 1.19, "magnetic_order": "none"}, "notes_on_the_results": {"notes": ["With 2% less and more volume (steps of 0.02 in ln V), and the shape and atoms relaxed, the pressure changes by +0.43 and −0.36 GPa, which is a bulk modulus of 19.9 GPa. Each 1% of volume changes a by 0.15%, b by 0.22% and c by 0.61%, and the angles too.", "The r²SCAN+rVV10 gap changes by −44 meV when squeezed and by +44 meV when stretched, so dE/d ln V is 2.21 eV and dE/dP is −111.1 meV per GPa.", "The least direct gap changes by −45 meV when squeezed and by +44 meV when stretched, so its dE/d ln V is 2.22 eV and its dE/dP is −111.8 meV per GPa."]}, "run_times": {"this_property": ["r²SCAN+rVV10 relaxation in a fixed cell, 11 runs (12 atoms, 144 k-points): from 24 s (3 steps) to 46 s (6 steps) on 16 vCPUs (AMD EPYC), summing to 6.2 min.", "r²SCAN+rVV10 single point with band energies, 3 runs (12 atoms, 36 k-points): from 11 s (bands at 70 k-points) to 12 s (bands at 86 k-points) on 16 vCPUs (AMD EPYC), summing to 35 s.", "Together these used 1.8 vCPU-hours."]}}